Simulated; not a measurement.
{"material": "amorphous SiO₂/largely crystalline HfO₂ with an oxide layer of Tb", "family": "dipole layers between amorphous silica and largely crystalline hafnia", "design": {"dopant": "Tb", "codopant": null, "share": 50}, "added_cations_1e14_per_cm2": {"Tb": 7.26}, "method": "Learned potentials made this structure. NEP89 quenched the two films, and PET-MAD relaxed them, and then, with every mass set to 25 u, melted the middle of the stack at 5000 K, held it at 3200 K for 4.5 ps, cooled it to 1400 K in 9 ps and then to 100 K, and relaxed it. r²SCAN in our DFT code at 500 eV (PAW, Γ point, dipole correction) then relaxed it for up to 12 steps, towards 0.12 eV/Å. Atoms tagged 0 stayed where the potentials put them, and those tagged 2 moved as one body. The undoped stacks' and crystalline oxides' values were calculated beforehand in our DFT code, with the same PAW files. A threshold shift is the vacuum step of a blank, which is the same stack with a layer of HfO₂, less this stack's. The learned potential is poor for open 4f shells, so it melted Y in place of Tb, and only the DFT relaxation tells the two apart. There Tb is trivalent, with its 4f electrons held in the core, so their levels are left out of the gap.", "check_against_measurements": "This method missed its check: for six elements, differences between mean shifts were 0.32 V off, where 0.25 was allowed and predicting no change gives 0.44. That supports a large change's direction, and not its size. The other quantities are unchecked. No measured shift was compared for Tb.", "limits": "There is no silicon channel, gate metal or fixed charge, and the layer was put at the interface by hand. The potentials have no explicit long-range electrostatics. PET-MAD's energies favour large dipoles more than r²SCAN's do, so it probably exaggerates differences between layers. The slab's free faces can set its gap. The melt's height is fixed by an assumed volume for each oxide, which the added thickness mostly repeats.", "note": "This is one small glass. Its step scatters from glass to glass by 0.6 to 1.2 V, depending on the layer, so only the mean of many is a prediction. A state's shares are as our DFT code divides it among the atoms, and another division would give other shares.", "caution": "Some of these results are doubtful; see the notes after them.", "zero_of_the_shifts": "The blank only adds HfO₂ to HfO₂, which should shift nothing, yet its vacuum step lies 0.26 ± 0.05 V from that of the stack with no layer, for an unknown cause. So the zero of these shifts is unsure by about that much, and those from the blank were mostly more negative than the measured ones.", "threshold_shift_of_all_cells_V": {"mean": -0.387, "standard_error": 0.08, "cells": 128, "mean_from_the_stack_with_no_layer": -0.123}, "r2SCAN": {"vacuum_step_hafnia_less_silica_eV": -0.224, "slab_gap_eV": 3.5, "highest_filled_state_shares": {"Si": 0.0, "O": 0.94, "Hf": 0.06, "Tb": 0.0}, "lowest_empty_state_shares": {"Si": 0.0, "O": 0.42, "Hf": 0.57, "Tb": 0.0}, "threshold_shift_V": -0.937, "largest_force_left_eV_per_angstrom": 0.634, "dopants": {"Tb": {"effective_coordination_number": 5.18, "oxygen_bond_angstrom": 2.262, "share_of_its_oxygens_on_Si": 0.43, "share_of_its_oxygens_on_Hf": 0.6}}, "Si_O_Si_bridges": 42, "oxygens_on_one_Si": 12, "O_O_bonds": 0}, "structure_from_the_learned_potentials": {"cell_angstrom": [10.5, 10.5, 30.0], "elements": "Si Si O O Si O Si O Si Si O O O O O O Si O O Si O O Si O O O O O Si O O O O Si O O Si Si O O Si O Si Si O O Si Si O O O O O O Si O O O O O O O Si O O Si O Si Si O O Si O O O O O O Hf O Hf O O O Hf O O O O O O O Hf O O Hf O O O Hf O Hf Hf Hf Hf O Hf O Hf Hf O Hf O O O O O Hf O O Hf Hf O O Hf Hf O O O O O O O O O Hf Hf O O O Hf O Hf Hf O O Tb Tb O O Tb O O Tb O O O O O Tb O Tb Tb Tb", "tags": "01010000111000011101111001001111111001100001110001010110001110011110111022211112211121111122122211112122122121122121211221212111121112221121111211111111111111111111", "positions_angstrom": [[4.026, 0.804, 6.447], [8.765, 4.548, 10.486], [7.85, 9.579, 5.601], [8.104, 5.998, 10.246], [6.425, 9.243, 6.359], [7.815, 1.216, 8.815], [9.622, 6.257, 6.276], [5.628, 2.714, 9.094], [5.098, 7.387, 11.688], [3.044, 2.186, 11.017], [1.684, 5.338, 12.016], [0.784, 2.546, 5.756], [5.471, 4.987, 5.808], [0.204, 5.222, 5.576], [9.85, 6.064, 7.895], [6.062, 7.501, 10.328], [7.071, 2.356, 9.622], [4.975, 9.002, 12.045], [6.724, 6.075, 7.868], [6.655, 6.233, 9.517], [10.309, 4.555, 10.072], [3.675, 3.612, 10.586], [2.058, 6.0, 15.141], [9.876, 7.841, 5.929], [8.093, 5.905, 5.767], [4.158, 0.978, 11.097], [2.8, 4.302, 5.696], [1.184, 4.244, 7.769], [7.898, 9.31, 14.551], [6.815, 2.112, 11.192], [1.662, 6.162, 9.439], [2.094, 1.876, 9.73], [8.649, 3.905, 11.997], [4.694, 3.983, 9.388], [5.653, 5.08, 10.03], [3.598, 0.368, 7.981], [8.024, 10.09, 8.725], [2.095, 6.486, 10.996], [8.904, 1.296, 12.285], [4.524, 2.376, 6.291], [1.084, 0.961, 6.06], [5.212, 10.276, 5.975], [9.383, 9.387, 6.171], [8.918, 10.224, 11.778], [2.898, 4.715, 14.652], [2.257, 2.223, 12.43], [1.238, 4.073, 6.157], [2.177, 0.593, 8.769], [4.113, 4.438, 7.948], [4.43, 0.513, 13.705], [6.049, 7.687, 5.96], [3.654, 6.9, 11.093], [2.629, 0.649, 5.579], [8.315, 9.774, 10.309], [7.816, 2.506, 12.399], [6.734, 9.429, 7.961], [9.28, 9.691, 7.776], [1.032, 0.646, 7.647], [8.05, 3.604, 9.405], [1.881, 6.051, 16.739], [1.225, 7.809, 11.365], [10.432, 10.447, 5.478], [4.257, 4.004, 6.391], [1.904, 9.821, 9.765], [8.253, 0.308, 15.18], [1.409, 9.378, 11.244], [0.022, 10.029, 11.706], [0.467, 5.274, 8.789], [4.152, 10.343, 12.256], [8.134, 9.39, 12.91], [2.527, 9.895, 12.367], [6.55, 6.152, 6.274], [5.466, 9.902, 23.71], [7.931, 8.483, 22.368], [2.916, 10.025, 23.823], [2.299, 7.538, 14.73], [1.254, 6.57, 19.843], [1.327, 10.109, 20.081], [9.736, 4.915, 16.462], [10.439, 10.053, 23.866], [9.767, 1.479, 23.513], [8.738, 8.082, 15.124], [0.194, 8.313, 21.782], [5.475, 8.367, 21.609], [9.534, 4.816, 23.38], [3.311, 10.291, 16.15], [6.049, 3.276, 19.202], [9.154, 6.914, 19.919], [4.086, 10.128, 19.673], [0.146, 5.048, 21.726], [3.027, 6.683, 23.751], [7.955, 4.631, 22.196], [4.895, 1.599, 19.769], [0.531, 3.142, 23.66], [8.4, 6.508, 23.841], [6.687, 10.087, 22.14], [9.529, 9.394, 17.719], [7.594, 5.342, 16.627], [5.414, 5.036, 21.813], [2.726, 6.792, 18.376], [5.495, 1.426, 21.904], [5.248, 8.39, 19.546], [4.17, 8.365, 23.262], [1.86, 3.138, 22.134], [7.876, 10.298, 18.53], [2.683, 8.392, 21.847], [1.572, 10.088, 22.217], [4.889, 6.436, 16.096], [4.222, 1.179, 23.514], [0.061, 1.262, 19.678], [3.43, 4.82, 18.397], [9.592, 8.158, 23.418], [0.34, 6.568, 23.722], [8.882, 3.117, 16.156], [2.761, 4.93, 21.907], [6.687, 1.096, 17.477], [5.748, 1.869, 24.522], [4.776, 4.787, 19.894], [9.242, 10.106, 20.103], [8.618, 3.088, 24.222], [6.896, 6.457, 22.324], [10.34, 4.972, 19.638], [8.006, 0.998, 22.792], [3.843, 3.082, 20.531], [4.29, 5.066, 23.416], [7.824, 6.535, 18.374], [8.959, 1.656, 18.474], [4.004, 8.356, 17.853], [4.014, 6.793, 19.948], [3.446, 3.143, 23.585], [6.531, 10.38, 20.102], [6.907, 8.423, 18.301], [1.284, 2.425, 15.318], [5.519, 6.895, 23.698], [2.7, 1.274, 21.993], [1.654, 6.592, 22.153], [7.314, 3.127, 17.554], [0.554, 10.141, 15.188], [5.978, 4.421, 24.202], [5.864, 3.242, 16.159], [2.772, 10.249, 18.087], [8.553, 4.522, 18.801], [10.439, 8.501, 19.48], [6.808, 2.936, 23.282], [5.536, 6.585, 13.024], [0.392, 5.522, 14.857], [2.216, 0.642, 14.371], [2.413, 3.219, 17.233], [6.466, 6.303, 19.866], [0.187, 1.252, 21.829], [1.228, 3.882, 13.38], [0.49, 4.151, 17.839], [6.299, 9.305, 14.932], [4.403, 8.34, 15.45], [3.689, 1.662, 18.16], [6.995, 2.701, 13.743], [1.456, 8.515, 18.023], [1.147, 1.164, 17.943], [9.76, 6.647, 17.504], [10.013, 1.19, 16.275], [0.746, 3.133, 20.229], [6.148, 1.189, 15.162], [0.184, 8.209, 16.009], [5.9, 5.155, 14.913]]}, "structure_after_r2SCAN": {"cell_angstrom": [10.5, 10.5, 30.0], "elements": "Si Si O O Si O Si O Si Si O O O O O O Si O O Si O O Si O O O O O Si O O O O Si O O Si Si O O Si O Si Si O O Si Si O O O O O O Si O O O O O O O Si O O Si O Si Si O O Si O O O O O O Hf O Hf O O O Hf O O O O O O O Hf O O Hf O O O Hf O Hf Hf Hf Hf O Hf O Hf Hf O Hf O O O O O Hf O O Hf Hf O O Hf Hf O O O O O O O O O Hf Hf O O O Hf O Hf Hf O O Tb Tb O O Tb O O Tb O O O O O Tb O Tb Tb Tb", "tags": "01010000111000011101111001001111111001100001110001010110001110011110111022211112211121111122122211112122122121122121211221212111121112221121111211111111111111111111", "positions_angstrom": [[4.026, 0.804, 6.447], [8.746, 4.593, 10.456], [7.85, 9.579, 5.601], [8.127, 6.049, 10.212], [6.425, 9.243, 6.359], [7.815, 1.216, 8.815], [9.622, 6.257, 6.276], [5.628, 2.714, 9.094], [5.04, 7.654, 11.529], [2.934, 2.353, 10.848], [1.944, 5.449, 11.952], [0.784, 2.546, 5.756], [5.471, 4.987, 5.808], [0.204, 5.222, 5.576], [9.85, 6.064, 7.895], [6.104, 7.573, 10.253], [7.08, 2.369, 9.601], [5.039, 9.298, 11.752], [6.724, 6.075, 7.868], [6.666, 6.272, 9.498], [10.328, 4.582, 10.127], [3.637, 3.745, 10.494], [1.744, 6.332, 14.64], [9.876, 7.841, 5.929], [8.093, 5.905, 5.767], [4.045, 1.151, 10.916], [2.8, 4.302, 5.696], [1.184, 4.244, 7.769], [7.602, 9.539, 14.543], [6.819, 2.168, 11.178], [1.683, 6.157, 9.369], [2.03, 1.977, 9.564], [8.64, 3.989, 11.994], [4.739, 4.025, 9.364], [5.694, 5.109, 10.046], [3.598, 0.368, 7.981], [8.024, 10.09, 8.725], [2.148, 6.586, 10.88], [9.144, 1.482, 11.934], [4.524, 2.376, 6.291], [1.084, 0.961, 6.06], [5.212, 10.276, 5.975], [9.383, 9.387, 6.171], [8.952, 10.342, 11.738], [2.649, 4.968, 14.631], [2.032, 2.42, 12.157], [1.238, 4.073, 6.157], [2.177, 0.593, 8.769], [4.113, 4.438, 7.948], [4.232, 0.733, 13.505], [6.049, 7.687, 5.96], [3.63, 7.224, 10.845], [2.629, 0.649, 5.579], [8.352, 9.782, 10.304], [7.906, 2.485, 12.326], [6.734, 9.429, 7.961], [9.28, 9.691, 7.776], [1.032, 0.646, 7.647], [8.071, 3.62, 9.385], [1.333, 6.72, 16.164], [1.113, 7.791, 11.232], [10.432, 10.447, 5.478], [4.257, 4.004, 6.391], [1.845, 9.837, 9.723], [7.795, 0.364, 15.601], [1.367, 9.347, 11.18], [0.03, 9.994, 11.771], [0.467, 5.274, 8.789], [4.089, 10.534, 12.076], [8.03, 9.872, 12.961], [2.53, 9.915, 12.2], [6.55, 6.152, 6.274], [5.264, 10.404, 23.126], [7.73, 8.985, 21.783], [2.715, 10.528, 23.239], [2.156, 7.77, 14.051], [1.096, 7.049, 19.279], [1.12, 10.654, 19.49], [9.435, 5.461, 15.909], [10.238, 10.556, 23.282], [9.566, 1.981, 22.929], [8.412, 8.241, 14.97], [0.011, 8.838, 21.214], [5.199, 8.942, 21.063], [9.333, 5.319, 22.796], [2.814, 10.643, 15.649], [5.728, 3.991, 18.676], [8.996, 7.385, 19.514], [3.861, 10.679, 19.235], [-0.024, 5.512, 21.146], [2.826, 7.185, 23.167], [7.754, 5.133, 21.612], [4.791, 2.026, 19.087], [0.33, 3.644, 23.076], [8.199, 7.011, 23.257], [6.486, 10.589, 21.556], [9.403, 9.725, 17.322], [7.109, 5.82, 16.346], [5.206, 5.479, 21.23], [2.674, 7.274, 17.621], [5.294, 1.929, 21.32], [5.075, 8.904, 19.026], [3.969, 8.867, 22.678], [1.659, 3.64, 21.55], [7.694, 10.718, 17.941], [2.482, 8.894, 21.263], [1.371, 10.591, 21.633], [4.094, 6.914, 16.048], [4.021, 1.681, 22.93], [-0.2, 1.774, 19.106], [2.997, 5.243, 17.862], [9.391, 8.66, 22.834], [0.139, 7.071, 23.138], [8.555, 3.711, 15.655], [2.56, 5.432, 21.322], [6.189, 1.685, 17.404], [5.547, 2.371, 23.938], [4.303, 5.178, 19.438], [9.01, 10.631, 19.541], [8.417, 3.591, 23.638], [6.695, 6.959, 21.74], [10.208, 5.493, 19.036], [7.805, 1.501, 22.208], [3.536, 3.441, 19.917], [4.089, 5.568, 22.832], [7.599, 7.01, 18.041], [8.683, 2.145, 17.86], [3.85, 9.052, 17.34], [3.837, 7.274, 19.27], [3.245, 3.645, 23.001], [6.335, 10.79, 19.523], [6.704, 8.872, 17.732], [0.894, 2.789, 14.692], [5.318, 7.397, 23.114], [2.499, 1.776, 21.409], [1.452, 7.095, 21.569], [7.101, 3.697, 17.177], [-0.007, 10.561, 14.616], [5.777, 4.924, 23.618], [5.581, 3.64, 15.7], [2.505, 10.735, 17.697], [8.329, 4.974, 18.408], [10.287, 8.925, 19.008], [6.606, 3.438, 22.698], [5.288, 6.909, 12.938], [0.142, 5.809, 14.232], [1.791, 0.912, 13.907], [2.138, 3.631, 16.618], [6.333, 7.054, 19.584], [-0.026, 1.773, 21.238], [0.726, 4.065, 12.888], [0.194, 4.582, 17.161], [5.976, 9.526, 14.622], [3.97, 8.842, 14.975], [3.492, 2.083, 17.528], [7.236, 2.338, 13.73], [1.321, 8.956, 17.543], [0.866, 1.658, 17.359], [9.502, 7.022, 17.158], [9.695, 1.75, 15.788], [0.563, 3.626, 19.594], [5.757, 1.473, 15.102], [-0.031, 8.656, 15.658], [5.26, 5.615, 14.848]]}, "notes_on_the_results": {"known_limit": "Where our DFT code holds a lanthanide's 4f shell in the core, it uses pslibrary's PAW files with an added f projector. That projector was set by agreement with VASP, so a repeat in VASP isn't wholly independent. "}, "run_times": ["melt and quench of 2 cells with the learned potential PET-MAD, 64 runs (164 atoms): 2,140 to 5,360 s each on 4 vCPUs (AMD EPYC, Intel Xeon).", "r²SCAN relaxation in our DFT code, 128 runs (164 atoms): 125 to 1,209 s each on 16 vCPUs (AMD EPYC, Intel Xeon).", "HSE06 single point in our DFT code, 4 runs (164 atoms): 485 to 1,834 s each on 16 vCPUs (AMD EPYC, Intel Xeon)."]}